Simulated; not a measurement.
{"formula": "NaTl2GaBr4", "space_group": "P2/m", "property": "band gap", "method": {"name": "HSE06, without phonons or spin–orbit coupling, but for the values that name the coupling", "program": "dft", "known_error": "In our tests on ten halides of Tl or Pb, HSE06 without spin–orbit coupling missed the measured gap by 0.3 eV on average, either way."}, "notes": ["The change that spin–orbit coupling makes to the gap is from HSE06 made self-consistent with it.", "In our tests on five halides of Tl or Pb, HSE06's gap with the coupling was 0.4 to 1.0 eV narrower than the measured one.", "Coordinates of k are in the reciprocal axes of the conventional cell."], "structure": {"cell": {"a": 7.693, "b": 4.405, "c": 7.895, "beta": 108.61}, "sites": [["Na", "1a", 0, 0, 0], ["Tl", "1f", 0, 0.5, 0.5], ["Tl", "1g", 0.5, 0, 0.5], ["Ga", "1e", 0.5, 0.5, 0], ["Br", "2m", 0.2499, 0, 0.7754], ["Br", "2n", 0.2325, 0.5, 0.2204]], "relaxed_in": "r²SCAN+rVV10", "starting_structure": "a calculated one from the Alexandria database"}, "values": {"band_gap_eV": 2.2, "gap_type": "indirect", "valence_top_at": "Γ", "conduction_bottom_at": "zone-boundary point k = (0.5, 0.5, −0.5)", "least_direct_gap_eV": 2.27, "least_direct_gap_at": "Γ", "band_gap_with_spin_orbit_eV": 2.05, "least_direct_gap_with_spin_orbit_eV": 2.12}, "ground_state": {"method": "r²SCAN+rVV10", "program": "dft", "energy_above_hull_meV_per_atom": 85, "band_gap_eV": 1.8, "band_gap_with_spin_orbit_eV": 1.66, "magnetic_order": "none"}, "run_times": {"this_property": ["HSE06 single point with band energies, 2 runs (8 atoms): 7 s (18 k-points, bands at 1 k-point) and 11 s (45 k-points, bands at 2 k-points) on 16 vCPUs (Intel Xeon).", "HSE06+SOC single point with band energies (8 atoms, 18 k-points, bands at 1 k-point): 58 s on 16 vCPUs (Intel Xeon).", "Together these used 20 vCPU-minutes."]}}